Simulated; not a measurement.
{"formula": "Au2AgSn", "space_group": "Fm-3m", "property": "plasma frequency and Fermi velocity", "method": {"name": "r²SCAN", "program": "The DFT code and BoltzTraP2 26.3.1", "known_error": "In our tests on 28 metals, its plasma frequencies missed the measured ones by 13% in the median and were mostly too high, most of all in the magnets Fe and FeSn, at 1.7 and 2.6 times the measured."}, "notes": ["BoltzTraP2 interpolated the bands from 220 irreducible k-points. The sums over the Fermi surface are at 300 K, without spin–orbit coupling. The plasma frequency is Drude's, unscreened. All electrons are taken to have one mean free path λ, which isn't calculated. Correlations that make electrons heavier are left out."], "structure": {"cell": {"a": 6.757}, "sites": [["Au", "8c", 0.25, 0.25, 0.25], ["Ag", "4a", 0, 0, 0], ["Sn", "4b", 0.5, 0.5, 0.5]], "relaxed_in": "r²SCAN", "starting_structure": "a calculated one from the Alexandria database"}, "values": {"plasma_frequency_eV": 5.98, "rms_fermi_velocity_1e5_m_per_s": 10.9, "resistivity_times_mean_free_path_1e-16_ohm_m2": 16.7}, "ground_state": {"method": "r²SCAN", "program": "dft", "energy_above_hull_meV_per_atom": 78, "magnetic_order": "none"}, "notes_on_the_results": {"notes": ["On their own k-mesh, these sums have 0.22 states per eV and atom at the Fermi level."]}, "run_times": {"this_property": ["r²SCAN single point with band energies, 5 runs (4 atoms, 8×8×8 k-mesh): from 4 s (bands at 45 k-points) to 12 s (bands at 104 k-points) on 4 vCPUs, summing to 39 s.", "BoltzTraP2, band interpolation and Boltzmann transport, 3 runs (4 atoms, 4 bands): from 6 s (220 irreducible k-points) to 9 s (104 irreducible k-points) on 4 vCPUs (AMD EPYC), summing to 24 s.", "Together these used 4.2 vCPU-minutes."]}}